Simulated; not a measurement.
{"formula": "K2Cu3US5", "space_group": "Cmcm", "property": "band gap", "method": {"name": "HSE06, without phonons or spin–orbit coupling", "program": "dft", "known_error": "In our tests HSE06 left no gap in two magnets that are measured to have one of about 1 eV or more."}, "notes": ["The calculation keeps the crystal's symmetry, so it could miss a gap that needs orbitals or charges to order, or atoms to pair.", "The remaining notes are on the crystal's structure and ground state.", "A partly filled 5f shell has several states in r²SCAN, and a calculation can end in one that is up to 0.1 eV per atom above the lowest, with another gap and another ranking of the magnetic orders.", "The ground state's moments on uranium are the spins alone, without the orbital moments that spin–orbit coupling brings. The real moments on uranium, and their order, may be quite different, or they may vanish.", "r²SCAN puts the filled 5f levels of uranium too high and the empty ones too low, which can close a gap.", "r²SCAN can give a metal moments that are too large, or that the real one lacks, and can choose the wrong order."], "caution": "The crystal's structure or ground state is in some doubt; see the notes after the results.", "values": {"band_gap_eV": 0.0}, "structure": {"cell": {"a": 3.927, "b": 13.953, "c": 17.661}, "sites": [["K", "8f", 0, 0.264, 0.1322], ["Cu", "4c", 0, 0.0531, 0.25], ["Cu", "8f", 0, 0.4593, 0.6454], ["U", "4a", 0, 0, 0], ["S", "4c", 0, 0.6442, 0.25], ["S", "8f", 0, 0.0534, 0.6435], ["S", "8f", 0, 0.3751, 0.5324]], "relaxed_in": "r²SCAN", "starting_structure": "a measured one from the Crystallography Open Database"}, "ground_state": {"method": "r²SCAN", "program": "dft", "energy_above_hull_meV_per_atom": 0, "band_gap_eV": 0.0, "band_gap_with_spin_orbit_eV": 0.0, "magnetic_order": "antiferromagnetic", "kind_of_order_is_decided_in_this_method": false}, "notes_on_the_results": {"notes": ["The remaining notes are on the crystal's structure and ground state.", "The magnetic order is undecided, since the lowest states are too close to rank with confidence."]}, "run_times": {"this_property": ["HSE06 single point with band energies, 2 runs (44 atoms, 6 k-points, bands at 6 k-points, spin-polarised): 40 to 45 min each on 32 vCPUs (AMD EPYC).", "PBEsol+U single point, 3 runs (44 atoms, 4 k-points, spin-polarised): 90 s to 13 min each on 4 vCPUs (AMD EPYC), summing to 16 min.", "PBEsol+U search for the lowest filling of the orbitals (44 atoms, 4 k-points, spin-polarised, light settings): 14 min on 16 vCPUs (AMD EPYC).", "HSE06 single point with band energies, with its SCF unconverged, 4 runs (44 atoms, 6 k-points, bands at 6 k-points, spin-polarised): 5.8 to 12 min each on 32 vCPUs (AMD EPYC), summing to 35 min.", "Together these used 69 vCPU-hours."]}}